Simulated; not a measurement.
{"formula": "CaZnOS", "space_group": "P6_3mc", "property": "point defect", "of": {"defect": "F on S's site"}, "method": {"name": "HSE06 supercell at one k-point, with the atoms held where r²SCAN left them after a search in PBEsol, and corrected for its size", "program": "VASP 6.6.1, with our DFT code for the band gap and the permittivities, and pydefect 0.10.1 for the correction"}, "notes": ["Only the nearest neighbours are listed, so longer bonds may be left out.", "The remaining notes are on the crystal's structure and ground state.", "The gap in r²SCAN is typically 20 to 30% too narrow, by our tests."], "caution": "Some of these results are doubtful; see the notes after them.", "structure": {"cell": {"a": 3.75, "c": 11.333}, "sites": [["Ca", "2b", "1/3", "2/3", 0], ["Zn", "2a", 0, 0, 0.229], ["O", "2a", 0, 0, 0.0616], ["S", "2b", "1/3", "2/3", 0.3107]], "relaxed_in": "r²SCAN", "starting_structure": "a calculated one from the Materials Project"}, "values": {"host_band_gap_eV": 4.04, "stable_charges": [1, -1], "transition_levels": [{"charges": "+1/-1", "above_valence_band_eV": 2.59, "below_conduction_band_eV": 1.45}]}, "ground_state": {"method": "r²SCAN", "program": "our DFT code", "energy_above_hull_meV_per_atom": 5, "magnetic_order": "none"}, "notes_on_the_results": {"notes": ["Charges from +1 to −3 were calculated, in a supercell of 56 atoms whose images lie 9.9 Å apart. There, at one mean-value k-point, away from Γ, VASP relaxed 21 defect structures with PBEsol, and then, with r²SCAN, the best at each charge that the defect held. A relaxation stops, often at its first step in the second functional, once it is predicted to gain under 4 meV more in the first or 8 meV in the second, and that gain is counted. One that runs out of steps may have up to 50 meV left. The size correction (after Kumagai and Oba) uses a static permittivity of 10.3.", "VASP then ran HSE06 on five of the defect's structures and on the perfect cell, with the atoms held. Those are the states that were stable in r²SCAN or might become so, and the hybrid hasn't tested any other charge. The valence-band top is the perfect cell's highest level, moved by r²SCAN's step from its k-point to the true top, and the gap of 4.0 eV is HSE06's by our DFT code.", "As the Fermi level rises through the gap, the defect's charge goes from +1 to −1. (+1/−1) lies 2.59 eV above the valence-band top and 1.45 eV below the conduction-band bottom. It takes more than one electron at once (negative U), and there the charge 0 lies 0.44 eV higher.", "Counting from the valence-band top, the study from r²SCAN's energies, in the same gap, has (+1/−1) at 2.50 eV; (−1/−2) at 4.01 eV. Not all of that study's levels are settled.", "At a charge of +1, it has 2 Zn at 2.19 Å and 1 Ca at 2.53 Å, where S had 3 Zn at 2.35 Å and 3 Ca at 3.05 Å (of which 2 Ca are now 3.30 to 3.32 Å away and 1 Zn is now 3.29 Å away), and lies 0.5 Å off the site. At a charge of −1, it has 3 Ca at 2.28 Å and 3 O at 2.78 Å, where S had 3 Zn at 2.35 Å and 3 Ca at 3.05 Å (of which 3 Zn are now 2.87 Å away), and lies 1.3 Å off the site.", "HSE06 often makes so wide a gap too narrow, by a few tenths of an eV or, in the widest, by over 2 eV, so levels may lie further from one edge or both than is given, and one just inside the true gap may be missed."], "on_the_method": {"known_error": "Twenty donors' levels were 0.13 eV from measured ones on average, but the eight deeper than 0.1 eV were 0.3 off and the worst 1.2."}}, "run_times": {"this_property": ["Our DFT code, r²SCAN single point (8 atoms, 72 k-points): 8 s on 4 vCPUs (Intel Xeon Platinum 8223CL).", "Our DFT code, HSE06 single point (8 atoms, 50 k-points): 16 s on 16 vCPUs (Intel Xeon).", "Our DFT code, r²SCAN single point with band energies (8 atoms, 192 k-points, bands at 4 k-points): 11 s on 4 vCPUs (Intel Xeon).", "Our DFT code, r²SCAN DFPT Γ-point phonons, permittivity and Born charges with their ground state (8 atoms, 72 k-points, further k-points of its own for the field's response): 42 s on 4 vCPUs (AMD EPYC).", "pydefect, finite-size charge corrections, 25 runs: 2 to 3 s each on 4 vCPUs (AMD EPYC), summing to 68 s.", "Its runs, timed or not, include those on the perfect crystal, and the semilocal search for the defect's structures."]}}